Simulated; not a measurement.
{"formula": "La8NiGa2", "space_group": "C2/m", "property": "plasma frequency and Fermi velocity", "method": {"name": "r²SCAN", "program": "The DFT code and BoltzTraP2 26.3.1", "known_error": "In our tests on 28 metals, its plasma frequencies missed the measured ones by 13% in the median and were mostly too high, most of all in the magnets Fe and FeSn, at 1.7 and 2.6 times the measured."}, "notes": ["BoltzTraP2 interpolated the bands from 1332 irreducible k-points. The sums over the Fermi surface are at 300 K, without spin–orbit coupling. The plasma frequency is Drude's, unscreened. All electrons are taken to have one mean free path λ, which isn't calculated. Correlations that make electrons heavier are left out."], "structure": {"cell": {"a": 19.429, "b": 5.113, "c": 6.854, "beta": 106.18}, "sites": [["La", "4i", 0.089, 0, 0.4367], ["La", "4i", 0.1556, 0, 0.9619], ["La", "4i", 0.286, 0, 0.7134], ["La", "4i", 0.4826, 0, 0.2025], ["Ni", "2a", 0, 0, 0], ["Ga", "4i", 0.3211, 0, 0.2831]], "relaxed_in": "r²SCAN", "starting_structure": "a calculated one from the Alexandria database"}, "values": {"plasma_frequency_eV": 2.18, "rms_fermi_velocity_1e5_m_per_s": 2.58, "resistivity_times_mean_free_path_1e-16_ohm_m2": 28.7, "lowest_plasma_frequency_eV": 1.84, "highest_plasma_frequency_eV": 2.34, "resistivity_times_mean_free_path_along_best_axis_1e-16_ohm_m2": 25.0, "resistivity_times_mean_free_path_along_worst_axis_1e-16_ohm_m2": 37.6}, "ground_state": {"method": "r²SCAN", "program": "dft", "energy_above_hull_meV_per_atom": 24, "magnetic_order": "none"}, "notes_on_the_results": {"notes": ["The plasma frequency is 2.34 eV along c, 2.31 along b and 1.84 normal to the bc plane, with a root mean square of 2.18. On their own k-mesh, these sums have 0.81 states per eV and atom at the Fermi level.", "The resistivity times λ is 25.0 × 10⁻¹⁶ Ω m² along b, 26.3 at 2° from c and 37.6 at 2° from the normal to the bc plane, with a harmonic mean of 28.7."]}, "run_times": {"this_property": ["r²SCAN single point with band energies, 7 runs (11 atoms, 144 k-points): from 19 s (bands at 70 k-points) to 84 s (bands at 1,332 k-points) on 16 vCPUs (AMD EPYC), summing to 4.5 min.", "BoltzTraP2, band interpolation and Boltzmann transport, 4 runs (11 atoms, 9 bands): from 4 s (70 irreducible k-points) to 12 s (1,332 irreducible k-points) on 4 vCPUs (AMD EPYC), summing to 24 s.", "Together these used 73 vCPU-minutes."]}}